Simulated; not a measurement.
{"formula": "BaLaPd4Sn2", "space_group": "P-6m2", "property": "surface energy and work function", "of": {"face": "(1 0 -1 0)", "terminations": ["half a plane of BaPd2, with LaPd2 at 1.34 Å beneath it as cut", "half a plane of BaPd2, with 2 Sn at 1.34 Å beneath it as cut"]}, "method": {"name": "r²SCAN on a slab", "program": "dft", "known_error": "In our r²SCAN tests, work functions were 0.2 eV too low on average and up to 0.7 (37 faces of 16 crystals), and five elements' mean surface energies within 21% of measurement; compounds' are untested."}, "notes": ["The surface stress is rough: in our test on one face of a metal, it went from 0.8 to 1.9 N/m with the mesh and the thickness.", "The cut leaves half of one plane on each side, and a face that ends in a whole plane can have very different values.", "The cut breaks 10.4 Pd–Sn (2.72 to 2.74 Å), 6.2 Ba–Pd (3.50 Å), 6.2 Ba–Sn (3.84 Å), 6.2 La–Pd (3.26 Å), 6.2 Pd–Pd (2.89 Å) and 4.1 La–Sn (3.63 Å) bonds per nm², for the two new faces together.", "The slab's two sides differ, so its energy and stress are their means, and any pair of numbers is in the order of the terminations.", "The slab is bare and stoichiometric. A learned potential (PET-OMat) chose its cut and starting positions, from which r²SCAN relaxed it, with its middle held. A reconstruction may have been missed, and no other thickness was tried.", "The values leave out spin–orbit coupling."], "values": {"mean_surface_energy_J_per_m2": 1.05, "work_function_eV": [3.11, 3.35], "mean_tensile_surface_stress_averaged_over_directions_N_per_m": 0.6, "outer_atoms_move_out_from_slab_middle_A": [{"Ba": -0.1, "Pd": -0.36}, {"Ba": -0.21, "Pd": -0.37}]}, "structure": {"cell": {"a": 4.636, "c": 10.417}, "sites": [["Ba", "1a", 0, 0, 0], ["La", "1d", "1/3", "2/3", 0.5], ["Pd", "2g", 0, 0, 0.3218], ["Pd", "2h", "1/3", "2/3", 0.216], ["Sn", "2i", "2/3", "1/3", 0.2648]], "relaxed_in": "r²SCAN", "starting_structure": "a calculated one from the Open Quantum Materials Database", "slab": {"atoms": 48, "thickness_A": 12.0, "surface_cell": {"a": 9.27, "b": 10.42, "gamma": 90.0}}}, "ground_state": {"method": "r²SCAN", "program": "dft", "energy_above_hull_meV_per_atom": 38, "magnetic_order": "none"}, "notes_on_the_results": {"notes": ["Relaxing forms new Pd–Pd bonds of 2.78 Å in place of severed ones.", "Another cut of this face gives 1.05 J/m², as the mean of its two sides."]}, "run_times": {"this_property": ["The learned potential PET-OMat, first guess at the structure, which DFT may not use (8 atoms): 15 s on 4 vCPUs (AMD EPYC).", "The learned potential PET-OMat, screening and relaxations of candidate slabs, 3 runs (at most 112 atoms): from 49 s (1 face) to 4.0 min (12 faces) on 16 vCPUs (AMD EPYC), summing to 5.9 min.", "r²SCAN relaxation in a fixed cell, 6 runs (cell with vacuum): from 17 s (16 atoms, 64 k-points, 5 steps) to 4.1 min (48 atoms, 16 k-points, 5 steps) on 16 vCPUs, summing to 9.0 min.", "r²SCAN single point, 8 runs: from 14 s (16 atoms, 144 k-points, cell with vacuum) to 90 s (48 atoms, 36 k-points, cell with vacuum) on 16 vCPUs (AMD EPYC), summing to 6.8 min.", "r²SCAN single point, 3 runs (8 atoms): from 48 s (1,008 k-points) to 4.9 min (1,080 k-points) on 4 vCPUs (Intel Xeon), summing to 9.4 min.", "Together these used 6.4 vCPU-hours.", "These runs were for 6 cuts of its faces together."]}}